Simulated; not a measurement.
{"formula": "Mg2CdSeS2", "space_group": "Cmc2_1", "property": "refractive index and optical absorption", "method": {"name": "r²SCAN+rVV10 by independent particles, moved to HSE06's gap, without excitons, local fields, phonons or spin–orbit coupling", "program": "dft", "known_error": "In our tests on 54 crystals with direct gaps over 1.2 eV, it missed the refractive index measured below the gap by 3% on average, while Abbe numbers were about a quarter too high, and absorption near the edge was often only half the measured."}, "notes": ["The onsets share the error of HSE06's gap. In our tests on 150 semiconductors to which it gave 1 to 4 eV, HSE06 missed the measured gap by 0.3 eV on average, and was up to about 1 eV too narrow in ionic ones.", "The remaining notes are on the crystal's structure and ground state.", "The gap in r²SCAN+rVV10 is typically 20 to 30% too narrow, by our tests."], "caution": "Some of these results are doubtful; see the notes after them.", "values": {"refractive_index_at_long_wavelengths": 2.12, "electronic_permittivity": 4.51, "refractive_index_at_589_nm": 2.21, "refractive_index_at_589_nm_by_polarisation": {"along a": 2.2, "along b": 2.21, "along c": 2.22}, "birefringence_at_long_wavelengths": 0.015, "birefringence_at_589_nm": 0.021, "abbe_number": 17, "onset_of_direct_absorption_at_1_per_μm_eV": 3.47, "onset_above_band_gap_eV": 0.03, "onset_of_direct_absorption_at_10_per_μm_eV": 4.36, "direct_absorption_at_589_nm_per_μm": 0, "efficiency_of_an_ideal_solar_cell_0.5_μm_thick_by_direct_absorption_percent": 1.4}, "structure": {"cell": {"a": 12.381, "b": 7.111, "c": 6.644}, "sites": [["Mg", "8b", 0.1739, 0.16, 0], ["Cd", "4a", 0, 0.3204, 0.4832], ["Se", "4a", 0, 0.3204, 0.8823], ["S", "8b", 0.1734, 0.1606, 0.3685]], "relaxed_in": "r²SCAN+rVV10", "starting_structure": "a calculated one from the Alexandria database"}, "ground_state": {"method": "r²SCAN+rVV10", "program": "dft", "energy_above_hull_meV_per_atom": 59, "magnetic_order": "none"}, "notes_on_the_results": {"notes": ["Every transition is moved up by 0.51 eV, which makes the least direct gap 3.44 eV, as in HSE06. That is also its band gap.", "The transition across r²SCAN+rVV10's least direct gap, at Γ, is allowed: its Kane energy 2|p|²/m is 9.8 eV, as a mean over polarisations (9.9 along a, 9.6 along b and 10 along c). That is summed over the 3 transitions within about 0.03 eV of the lowest.", "The polarisations' onsets lie close together: their spread, from where one reaches 1 per μm to where all do, is 0.03 eV.", "Up to 10 eV, the mean ε₂, smoothed, has peaks of 6.9 at 6.3 eV, 7.2 at 7.0 eV and 7.4 at 8.8 eV.", "Spin–orbit coupling, which is left out, narrows the band gap by 0.06 eV, and may move the onsets by as much."]}, "run_times": {"this_property": ["HSE06 single point with band energies (12 atoms, 36 k-points, bands at 1 k-point): 37 s on 16 vCPUs (AMD EPYC).", "r²SCAN+rVV10 single point with independent-particle optics, 2 runs (12 atoms, 72 k-points): 19 s (1 k-point for the optics, 25 empty bands) and 3.4 min (54 empty bands) on 4 vCPUs (AMD EPYC).", "Together these used 25 vCPU-minutes."]}}